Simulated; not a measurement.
{"formula": "Sr3Mg2", "space_group": "R-3c", "property": "relaxed structure and formation energy", "method": {"name": "r²SCAN", "program": "dft", "known_error": "On alloys and other crystals with few anions or none in our tests, it missed measured formation enthalpies by 0.05 eV per atom and volumes by 1.5% on average. Its competing phases and elements may have used any of our builds. Put on one zero, their energies agreed within 0.13 meV per atom in nine of ten, but about one magnetic run in fifty ended in another state."}, "notes": ["A learned potential took the relaxation's first steps, and DFT finished it. No distortion of lower symmetry was looked for, except any that an order of spins or orbitals brings, so the crystal may be unstable against one.", "The states at the Fermi level are averaged over about 0.1 eV."], "caution": "Some of these results are doubtful; see the notes after them.", "structure": {"cell": {"a": 10.632, "c": 12.657}, "sites": [["Sr", "18e", 0.3254, 0, 0.25], ["Mg", "12c", 0, 0, 0.1242]], "relaxed_in": "r²SCAN", "before_relaxation": {"source": "a calculated one from the Open Quantum Materials Database", "space_group": "R-3c", "cell": {"a": 10.572, "c": 12.499}, "sites": [["Sr", "18e", 0.3246, 0, 0.25], ["Mg", "12c", 0, 0, 0.1243]]}}, "values": {"formation_energy_eV_per_atom": null, "energy_above_hull_meV_per_atom": null, "cohesive_energy_eV_per_atom": 1.75, "band_gap_eV": 0.0, "states_at_fermi_level_per_eV_per_atom": 0.75, "unenhanced_sommerfeld_coefficient_mJ_per_K2_per_mol_of_atoms": 1.78, "density_g_per_cm3": 2.5, "volume_Å3_per_atom": 41.3, "magnetic_order": "antiferromagnetic", "kind_of_order_is_decided_in_this_method": true, "net_moment_μB_per_formula_unit": 0.0, "dimensions_of_bonding": 3, "is_polar": false, "nearest_neighbours_Å": {"Mg–Mg": 3.14, "Sr–Mg": 3.62}, "neighbours": {"Sr": "4 Mg (2 at 3.62 and 2 at 3.81 Å) and 8 Sr (2 at 4.05, 4 at 4.16 and 2 at 4.22 Å)", "Mg": "2 Mg at 3.14 and 3.18 Å (180° apart) and 6 Sr (3 at 3.62 and 3 at 3.81 Å)"}, "lowest_mixture_of_other_formulas": [{"formula": "SrMg2", "space_group": "P6_3/mmc", "share_of_atoms": 0.6, "formation_energy_eV_per_atom": null, "structure_is_from": "the Materials Project"}, {"formula": "Sr", "share_of_atoms": 0.4}], "energy_above_that_mixture_meV_per_atom": null}, "notes_on_the_results": {"notes": ["The hull is built from a list of measured and predicted phases of these elements, in the same method. Most of those were relaxed by a learned potential and then loosely by DFT, which in a few left the potential's cell as it was. Unlike the crystal, the competing phases and elements weren't searched for opposed orders of spins that no one atom holds, which could lower some of them.", "The formation energy is relative to fcc Sr (ferromagnetic in r²SCAN, unlike the real metal; the moments lower that metal by about 8 meV per Sr atom) and hcp Mg. The magnetic state that is counted for Sr may not be the lowest in this method, and a lower one would raise the formation energy.", "Another structure of this formula, one from Alexandria in space group P4/mmm, lies 44 meV per atom below the crystal. That structure has 41.0 Å³ per atom, and is listed with 10 atoms in its primitive cell. On its own mesh of k-points, that structure's gap is zero in r²SCAN.", "Each spin is spread over several atoms or lies between them. The spin density's absolute value adds up to 1.62 μB per formula unit, and the moments within atomic spheres, without their signs, to 0.10. The state that counts as parallel spins has a net moment of 0.45 μB per formula unit. DFT often gives a metal weak moments that the real one lacks, so this one's may not be real.", "In its magnetic order, a distortion strains the crystal by up to 1.0% and shifts atoms by up to 0.06 Å, which is averaged out in the structure that is given."]}, "run_times": {"relaxation_and_ground_state": ["The learned potential PET-MAD, first guess at the structure, which DFT may not use (10 atoms): 13 s on 4 vCPUs (AMD EPYC).", "r²SCAN single point, 6 runs (10 atoms): from 10 s (108 k-points, light settings) to 87 s (108 k-points, spin-polarised, light settings) on 4 vCPUs (Intel Xeon), summing to 3.5 min.", "r²SCAN single point, 4 runs (spin-polarised, light settings): from 14 s (20 atoms, 50 k-points) to 53 s (20 atoms, 54 k-points) on 16 vCPUs, summing to 2.1 min.", "r²SCAN relaxation, 3 runs (10 atoms): from 5 s (108 k-points, 5 steps) to 57 s (256 k-points, spin-polarised, 3 steps) on 16 vCPUs, summing to 71 s.", "r²SCAN single point, 12 runs (spin-polarised): from 15 s (10 atoms, 4×4×4 k-mesh, light settings) to 9.8 min (20 atoms, 32 k-points, light settings) on 4 vCPUs (Intel Xeon), summing to 40 min.", "r²SCAN single point, 2 runs (20 atoms, 400 k-points, spin-polarised): 3.8 to 7.8 min each on 16 vCPUs (Intel Xeon).", "r²SCAN relaxation, 2 runs (20 atoms, spin-polarised): 2.5 min (54 k-points, 6 steps) and 12 min (128 k-points, 4 steps) on 16 vCPUs (Intel Xeon).", "r²SCAN single point with band energies (20 atoms, 128 k-points, bands at 120 k-points, spin-polarised): 3.0 min on 16 vCPUs (Intel Xeon).", "Together these used 12 vCPU-hours."]}}